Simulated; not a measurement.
{"formula": "Sc3Cu2Zn9", "space_group": "Immm", "property": "electric field gradients and quadrupole couplings", "method": {"name": "r²SCAN", "program": "dft", "known_error": "In our tests on 74 crystals, 83 quadrupole couplings of various elements lay typically 10% from the measured ones, and within 25% four times in five, though small ones can be far off."}, "notes": ["The gradients are for atoms at rest. Vzz is the tensor's principal value of largest size. A coupling is the size of eQVzz/h, for the isotope's tabulated quadrupole moment Q (Stone, IAEA, INDC(NDS)-0833, 2021). A site's number counts its element's sites in the structure's order."], "caution": "Some of these results are doubtful; see the notes after them.", "structure": {"cell": {"a": 4.203, "b": 9.174, "c": 11.295}, "sites": [["Sc", "2a", 0, 0, 0], ["Sc", "4i", 0, 0, 0.2897], ["Cu", "4h", 0, 0.1563, 0.5], ["Zn", "2d", 0.5, 0, 0.5], ["Zn", "8l", 0, 0.2768, 0.1362], ["Zn", "8l", 0, 0.366, 0.3581]], "relaxed_in": "r²SCAN", "starting_structure": "a calculated one from the Alexandria database"}, "values": {"sites": {"Sc1": {"Vzz_1e21_V_per_m2": -3.25, "asymmetry": 0.45, "isotope": "45Sc", "quadrupole_coupling_size_MHz": 17.3, "highest_NQR_line_MHz": 3.63}, "Sc2": {"Vzz_1e21_V_per_m2": -2.64, "asymmetry": 0.32, "isotope": "45Sc", "quadrupole_coupling_size_MHz": 14.1, "highest_NQR_line_MHz": 2.98}, "Cu": {"Vzz_1e21_V_per_m2": 1.61, "asymmetry": 0.2, "Vzz_axis": "along c", "isotope": "63Cu", "quadrupole_coupling_size_MHz": 8.57, "highest_NQR_line_MHz": 4.31}, "Zn1": {"Vzz_1e21_V_per_m2": -2.67, "asymmetry": 0.76, "isotope": "67Zn", "quadrupole_coupling_size_MHz": 7.89, "highest_NQR_line_MHz": 2.17}, "Zn2": {"Vzz_1e21_V_per_m2": 5.08, "asymmetry": 0.19, "isotope": "67Zn", "quadrupole_coupling_size_MHz": 15.0, "highest_NQR_line_MHz": 4.46}, "Zn3": {"Vzz_1e21_V_per_m2": 4.99, "asymmetry": 0.44, "isotope": "67Zn", "quadrupole_coupling_size_MHz": 14.7, "highest_NQR_line_MHz": 4.27}}}, "ground_state": {"method": "r²SCAN", "program": "dft", "energy_above_hull_meV_per_atom": 29, "magnetic_order": "none"}, "notes_on_the_results": {"notes": ["At Cu, a coarser mesh of k-points changes the gradient by 7%.", "By Löwdin's projections, Cu's d orbitals hold 9.78 electrons, and dxy + dx²−y² − (dxz + dyz)/2 − dz² is +0.01, with z along the axis of Vzz. These counts move charge from anions to cations, so they compare only between sites with like neighbours, and to about 0.03 electron. A positive imbalance makes Vzz more positive, but uneven p orbitals, which aren't counted, often outweigh it.", "At Sc1, Sc2, Zn1, Zn2 and Zn3, a coarser mesh of k-points may change the gradient by up to a quarter, or by 0.04 × 10²¹ V/m² where it is small."]}, "run_times": {"this_property": ["r²SCAN single point with electric field gradients, 2 runs (14 atoms): 9 s (432 k-points) and 30 s (864 k-points) on 16 vCPUs (AMD EPYC).", "r²SCAN single point (14 atoms, 432 k-points): 20 s on 16 vCPUs (AMD EPYC).", "Together these used 16 vCPU-minutes."]}}